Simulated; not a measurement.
{"formula": "SrCaPd", "space_group": "P2_1/c", "property": "plasma frequency and Fermi velocity", "method": {"name": "r²SCAN", "program": "The DFT code and BoltzTraP2 26.3.1", "known_error": "In our tests on 28 metals, its plasma frequencies missed the measured ones by 13% in the median and were mostly too high, most of all in the magnets Fe and FeSn, at 1.7 and 2.6 times the measured."}, "notes": ["BoltzTraP2 interpolated the bands from 3200 irreducible k-points. The sums over the Fermi surface are at 300 K, without spin–orbit coupling. The plasma frequency is Drude's, unscreened. All electrons are taken to have one mean free path λ, which isn't calculated. Correlations that make electrons heavier are left out."], "caution": "The crystal's structure or ground state is in some doubt; see the notes after the results.", "structure": {"cell": {"a": 7.544, "b": 6.649, "c": 8.019, "beta": 108.66}, "sites": [["Sr", "4e", 0.1228, 0.1445, 0.3492], ["Ca", "4e", 0.419, 0.6623, 0.31], ["Pd", "4e", 0.1835, 0.5765, 0.5284]], "relaxed_in": "r²SCAN", "starting_structure": "a calculated one from the Alexandria database"}, "values": {"plasma_frequency_eV": 2.57, "rms_fermi_velocity_1e5_m_per_s": 4.07, "resistivity_times_mean_free_path_1e-16_ohm_m2": 32.7, "lowest_plasma_frequency_eV": 2.45, "highest_plasma_frequency_eV": 2.66, "resistivity_times_mean_free_path_along_best_axis_1e-16_ohm_m2": 30.4, "resistivity_times_mean_free_path_along_worst_axis_1e-16_ohm_m2": 38.2}, "ground_state": {"method": "r²SCAN", "program": "dft", "energy_above_hull_meV_per_atom": 25, "magnetic_order": "none"}, "notes_on_the_results": {"notes": ["The plasma frequency is 2.66 eV along b, 2.59 at 11° from [101] and 2.45 at 8° from [10−1], with a root mean square of 2.57. On their own k-mesh, these sums have 0.48 states per eV and atom at the Fermi level.", "The resistivity times λ is 30.4 × 10⁻¹⁶ Ω m² at 16° from the normal to the bc plane, 30.6 along b and 38.2 at 16° from c, with a harmonic mean of 32.7.", "The remaining notes are on the crystal's structure and ground state.", "Learned potentials relaxed some other structures of this formula and put them higher, and DFT didn't calculate them, so one may still be lower."]}, "run_times": {"this_property": ["r²SCAN single point with band energies, 11 runs (12 atoms, 120 k-points): from 12 s (bands at 63 k-points) to 68 s (bands at 1,144 k-points) on 16 vCPUs (AMD EPYC), summing to 6.5 min.", "BoltzTraP2, band interpolation and Boltzmann transport, 4 runs (12 atoms, 8 bands): from 3 s (63 irreducible k-points) to 6 s (1,144 irreducible k-points) on 4 vCPUs (AMD EPYC), summing to 17 s.", "BoltzTraP2, band interpolation and Boltzmann transport (12 atoms, 8 bands, 3,200 irreducible k-points): 26 s on 32 vCPUs (AMD EPYC).", "Together these used 2.0 vCPU-hours."]}}